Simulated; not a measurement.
{"formula": "CsPb2CeCl8", "space_group": "P2/m", "property": "refractive index and optical absorption", "method": {"name": "r²SCAN+U by independent particles, moved to HSE06's gap, without excitons, local fields, phonons or spin–orbit coupling", "program": "dft", "known_error": "We have no test on magnets, and in our tests on 54 other crystals with direct gaps over 1.2 eV, it missed the refractive index measured below the gap by 3% on average."}, "notes": ["In a magnet one shift for all transitions is crude, and those within an ion's own shell, which colour many such crystals, are missing. With Pb, spin–orbit coupling could lower the edge by anything from almost nothing to about 1.2 eV, and no value from this spectrum is corrected for that. If p, d or f levels of Pb form a band edge, spin–orbit coupling mixes them, which can brighten a weak or forbidden transition, though not one that parity forbids, and can shrink the spread between polarisations. r²SCAN+U misplaces the f levels of Ce, so the transitions from or to them are unreliable.", "Spin–orbit coupling, which is left out, splits a partly filled f shell, and may change the gap and this spectrum markedly.", "The onsets share the error of HSE06's gap. We have no test on such magnets, and in our tests on 44 magnetic insulators of 3d metals HSE06 missed the measured gap by 0.7 eV on average.", "Coordinates of k are in the reciprocal axes of the conventional cell.", "The remaining notes are on the crystal's structure and ground state.", "In our tests on UO₂, CeO₂ and CeF₃, the gap in r²SCAN+U was about 1 to 3 eV too narrow (against the measured gaps in Chen and Kaltsoyannis, J. Phys. Chem. C 126, 11426, 2022; Lukens et al., Chemical Science, 2023; and Itoh et al., Journal of Luminescence, 2009).", "With spin–orbit coupling a gap in r²SCAN+U is usually too narrow, so it needn't be nearer the real one than the gap without.", "r²SCAN+U can choose the wrong magnetic order, or give one to a crystal that really has none."], "caution": "The crystal's structure or ground state is in some doubt; see the notes after the results.", "values": {"refractive_index_at_long_wavelengths": 1.73, "electronic_permittivity": 2.99, "refractive_index_at_589_nm": 1.76, "refractive_index_at_589_nm_by_polarisation": {"at 33° from c": 1.72, "at 33° from a": 1.77, "along b": 1.79}, "birefringence_at_long_wavelengths": 0.066, "birefringence_at_589_nm": 0.071, "abbe_number": 37, "onset_of_direct_absorption_at_1_per_μm_eV": 5.42, "onset_above_band_gap_eV": 1.43, "onset_of_direct_absorption_at_10_per_μm_eV": 6.24, "direct_absorption_at_589_nm_per_μm": 0, "efficiency_of_an_ideal_solar_cell_0.5_μm_thick_by_direct_absorption_percent": 0.0}, "structure": {"cell": {"a": 6.723, "b": 9.222, "c": 6.792, "beta": 90.73}, "sites": [["Cs", "1a", 0, 0, 0], ["Pb", "2l", 0.5, 0.2475, 0.5], ["Ce", "1b", 0, 0.5, 0], ["Cl", "2m", 0.2651, 0, 0.5879], ["Cl", "2n", 0.2463, 0.5, 0.6665], ["Cl", "4o", 0.2538, 0.2917, 0.1525]], "relaxed_in": "r²SCAN+U (U = 1 eV on Ce)", "starting_structure": "a calculated one from the Alexandria database"}, "ground_state": {"method": "r²SCAN+U", "program": "dft", "energy_above_hull_meV_per_atom": 81, "magnetic_order": "ferromagnetic", "kind_of_order_is_decided_in_this_method": false}, "notes_on_the_results": {"notes": ["Every transition is moved up by 1.88 eV, which makes the least direct gap 3.98 eV, as in HSE06. That is also its band gap.", "The transition across r²SCAN+U's least direct gap, at the zone-boundary point k = (0.5, 0.5, −0.5), is forbidden or nearly so: its Kane energy 2|p|²/m is under 0.01 eV. The first transition at that point whose mean Kane energy is 1 eV or more lies 2.51 eV higher.", "Direct absorption that is under 1 per μm, but can still matter in a thick piece, begins at the least direct gap of 3.98 eV.", "Some polarisation reaches 1 per μm at 5.37 eV, and at 5.46 eV all of them do, a spread of 0.09 eV. The first polarisation lies along b and the last at 28° from c, 90° apart.", "Up to 11 eV, the mean ε₂, smoothed by 0.1 eV, has a peak of 5.3 at 8.1 eV.", "The remaining notes are on the crystal's structure and ground state.", "The magnetic order is undecided, since the lowest states are too close to rank with confidence."]}, "run_times": {"this_property": ["HSE06 single point with band energies (12 atoms, 3×3×3 k-mesh, bands at 8 k-points, spin-polarised): 6.5 min on 16 vCPUs (Intel Xeon).", "r²SCAN+U single point with independent-particle optics, 2 runs (12 atoms, 96 k-points, spin-polarised): 1.7 min (1 k-point for the optics, 37 empty bands) and 4.7 min (84 empty bands, k·p interpolation between the k-points) on 16 vCPUs.", "Together these used 3.4 vCPU-hours."]}}